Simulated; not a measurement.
{"formula": "Ba2Pd3ZnGa4", "space_group": "P-4m2", "property": "optical response and colour of a metal", "method": {"name": "r²SCAN", "program": "dft", "known_error": "In our tests on 21 metals, its reflectance near 633 nm missed the measured one by 4 percentage points in the median, but by 19 to 28 in copper, TiN and AuAl₂, and in an earlier test by 38 in VN."}, "notes": ["The spectrum is that of independent particles, without local fields or spin–orbit coupling. The free electrons' damping isn't calculated, but taken as 0.1 eV. The transitions between bands are smeared by 0.1 eV, and their lifetimes, which would smooth peaks and dips, are left out.", "A reflectance is a flat surface's at normal incidence, and the colour is that of its mirror reflection in daylight. They and ε are means over polarisations. The film is free-standing and has that mean ε, and the sunlight is AM1.5G. The sphere is far smaller than the wavelength, and a value for a range is a mean over photon energy.", "The lowest plasmon is taken as the first energy at which ε₁ rises through zero with an ε₂ under 2, or under 5 if that zero is sharp. The strongest peak of energy loss can lie far higher. Over 8 eV ε₁ often grazes zero, so the plasmon can be many eV wide, and another zero could have counted. Its energy hasn't been tested against measurement."], "values": {"unscreened_plasma_energy_of_free_electrons_eV": 4.28, "least_unscreened_plasma_energy_over_polarisations_eV": 3.0, "polarisation_of_plasmon_and_onset": "across c", "lowest_plasmon_eV": 11.31, "interband_onset_eV": null, "reflectance_percent": {"450 nm": 56, "550 nm": 70, "633 nm": 66, "650 nm": 67}, "permittivity_at_633_nm": {"ε1": -11, "ε2": 17}, "interband_ε2": {"0.5 eV": 83, "0.75 eV": 48, "1 eV": 34, "1.25 eV": 26, "1.5 eV": 23, "2 eV": 16, "3 eV": 6.1, "5 eV": 5.0}, "plasmonic_quality_−ε1/ε2_at_633_nm": 0.64, "colour_CIELAB": {"L*": 86, "a*": -5, "b*": 11, "C*": 12}, "sunlight_absorbed_by_an_opaque_piece_percent": 33, "daylight_through_a_10_nm_film_percent": 32, "width_of_hyperbolic_range_eV": 0.0, "absorption_of_a_small_sphere_in_water_um2_per_um3": {"400 to 700 nm": 28, "700 to 1350 nm": 4.9}, "mean_interband_ε2_from_800_to_2500_nm": 39}, "structure": {"cell": {"a": 4.515, "c": 10.532}, "sites": [["Ba", "2g", 0, 0.5, 0.2481], ["Pd", "1a", 0, 0, 0], ["Pd", "2g", 0, 0.5, 0.6223], ["Zn", "1b", 0.5, 0.5, 0], ["Ga", "1c", 0.5, 0.5, 0.5], ["Ga", "1d", 0, 0, 0.5], ["Ga", "2g", 0, 0.5, 0.8792]], "relaxed_in": "r²SCAN", "starting_structure": "a calculated one from the Alexandria database"}, "ground_state": {"method": "r²SCAN", "program": "dft", "energy_above_hull_meV_per_atom": 56, "magnetic_order": "none"}, "notes_on_the_results": {"notes": ["The free electrons' plasma energy is 4.28 eV (4.8 across c and 3.0 along c). The plasmon is given for light polarised across c, where the crystal conducts best. With the transitions between bands, the lowest plasmon lies at 11.31 eV, where that polarisation's ε₁ rises through zero and ε₂, with the free electrons' part, is 1.1.", "For light polarised across c, the ε₂ of the transitions between bands is already over 1 at 0.3 eV, the lowest energy that is looked at, so no onset is given. A clear window, in which it stays under 1 just above the plasmon, is looked for only where the plasmon lies under 5 eV.", "At 633 nm, depending on the polarisation, it reflects 65% across c and 69% along c, a contrast of 4 points.", "The absorption of a small sphere of it in water has no strong, clear peak between 0.5 and 5 eV, but rises to 83 μm² per μm³ by 5 eV. The sphere's plasmon needs ε₁ near −3.5 and a small ε₂.", "From 3.37 eV to 4.22 eV, ε₁ is negative for one polarisation and positive for another, and that is the widest of several such stretches. But to count as hyperbolic it has to be larger in size than ε₂ in both, and no such range is 0.05 eV wide. Within that stretch it comes nearest at 3.84 eV, where ε is −1.2 + 5.4i across c and 0.89 + 6.8i along c."]}, "run_times": {"this_property": ["r²SCAN single point with independent-particle optics (10 atoms, 294 k-points, 147-point k-mesh for the optics, 160 bands, k·p interpolation between the k-points): 1.9 min on 4 vCPUs (AMD EPYC)."]}}